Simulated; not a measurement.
{"formula": "Cs2TlSbO4", "space_group": "I-4", "property": "spin–orbit splittings at the band edges", "method": {"name": "r²SCAN with spin–orbit coupling", "program": "dft", "known_error": "In our tests on 11 semiconductors with no atom heavier than tellurium, r²SCAN's split-off energies were typically 5% under the measured ones (in Carrier and Wei, arXiv:cond-mat/0403409), while its gaps are usually too narrow, and its spin splittings have had only one test against measurement (Sakano et al., arXiv:1205.3005)."}, "notes": ["The bands, and so the gap, were made self-consistent with spin–orbit coupling, with no atom moved.", "Coordinates of k are in the reciprocal axes of the conventional cell.", "The remaining notes are on the crystal's structure and ground state.", "The gap in r²SCAN+rVV10 is typically 20 to 30% too narrow, by our tests.", "With spin–orbit coupling a gap in r²SCAN+rVV10 is usually too narrow, so it needn't be nearer the real one than the gap without."], "structure": {"cell": {"a": 6.886, "c": 8}, "sites": [["Cs", "2a", 0, 0, 0], ["Cs", "2c", 0, 0.5, 0.25], ["Tl", "2b", 0, 0, 0.5], ["Sb", "2d", 0, 0.5, 0.75], ["O", "8g", 0.1431, 0.323, 0.6178]], "relaxed_in": "r²SCAN+rVV10", "starting_structure": "a calculated one from the Alexandria database"}, "values": {"r²SCAN_gap_without_the_coupling_eV": 2.98, "r²SCAN_gap_with_the_coupling_eV": 2.82, "valence_top_at": "zone-boundary point k = (0, 0, 1)", "conduction_bottom_at": "zone-boundary point k = (0.5, 0.5, 0.5)", "valence_spin_splitting_meV": 0, "valence_spin_splitting_coefficient_α_eV_Å": "under 0.05", "conduction_spin_splitting_meV": 270}, "ground_state": {"method": "r²SCAN+rVV10", "program": "dft", "energy_above_hull_meV_per_atom": 81, "magnetic_order": "none"}, "notes_on_the_results": {"notes": ["Without the coupling, neither edge is a threefold level that lies clear of the other bands, so no split-off energy is given.", "Spins at the valence edge: the band's two branches lie within 1 meV of each other. Near the zone-boundary point k = (0, 0, 1) they have no splitting that is linear in k, or one with a coefficient under 0.05 eV Å. The fit gives about 0.026, which is too small to be resolved here.", "Spins at the conduction edge: the band's two branches lie 269 meV apart, with their spins along [0 0 1]. The edge is a valley away from the k-points at which time reversal makes them meet, so it has no linear coefficient. Of such points the band comes nearest to the edge at the zone-boundary point k = (0.5, 0.5, 0), 207 meV higher, near which its branches part by 2αk, with α of 0.55 eV Å along [0 0 1], 0.41 roughly along [2 −1 0], and next to nothing at right angles to both."]}, "run_times": {"this_property": ["r²SCAN single point, 2 runs (8 atoms): 8 s (4×4×4 k-mesh) and 8 s (192 k-points) on 4 vCPUs (Intel Xeon).", "r²SCAN single point with band energies, 3 runs (8 atoms, 4×4×4 k-mesh): from 7 s (bands at 24 k-points) to 17 s (bands at 55 k-points) on 4 vCPUs (Intel Xeon), summing to 38 s.", "r²SCAN+SOC single point with band energies (8 atoms, 4×4×4 k-mesh, with a search for the band edges over many further k-points): 16 s on 16 vCPUs (Intel Xeon).", "Together these used 7.9 vCPU-minutes."]}}